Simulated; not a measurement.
{"formula": "RbClO3", "space_group": "R3m", "property": "the optical frequencies, with the atoms that move in each", "method": {"name": "lattice dynamics at Γ, starting from the crystal as relaxed in RPBE", "program": "our DFT code", "run_in": "RPBE", "as_run": ["Our DFT code calculated the vibrations at Γ by perturbation theory in RPBE, for the relaxed crystal."], "in_general": "The harmonic frequencies at the zone centre of the primitive cell are calculated in the ground state's own method and magnetic order, for a metal or an insulator. They leave out the longitudinal shift, anharmonicity and the rest of the zone, so they can't show that a crystal is stable. Against 15 or more crystals' measurements, r²SCAN's and HSE06's highest frequency was typically 2 or 3% off, more if soft. Our DFT code gives the force constants, or VASP the forces on displaced atoms, from which our own scripts take them. The scripts impose the crystal's symmetry and the acoustic sum rule, and find the modes."}, "notes": ["Our DFT code calculated the vibrations at Γ by perturbation theory in RPBE, for the relaxed crystal."], "values": {"lowest_optical_vibration_at_Γ_in_cm⁻¹": 43, "highest_vibration_at_Γ_without_the_longitudinal_shift_in_cm⁻¹": 896}, "structure": {"cell": {"a": 6.164, "c": 10.703}, "sites": [["Rb", "3a", 0, 0, 0], ["Cl", "3a", 0, 0, 0.5013], ["O", "9b", 0.1325, 0.8675, 0.4492]], "relaxed_in": "RPBE", "starting_structure": "a measured one from the Crystallography Open Database"}, "notes_on_the_results": {"notes": ["Optical vibrations at Γ in cm⁻¹, each with the element that has the largest share of its kinetic energy: 43 (100% O), 62 (49% Rb), 66 (×2, 49% Rb), 93 (×2, 94% O), 441 (×2, 88% O), 566 (71% O), 880 (72% O), 896 (×2, 60% O). In a polar crystal these are the transverse frequencies.", "Each element's frequency in cm⁻¹, if one of its atoms moved in every primitive cell, all in step, with the other atoms held, as a root mean square over sites and directions: Rb 46, Cl 578 and O 485. The root mean square of all the frequencies at Γ, with the three acoustic ones as zero, is 456 cm⁻¹."]}, "run_times": {"this_calculation": ["Our DFT code, RPBE DFPT Γ-point phonons with their ground state (5 atoms, 80 k-points): 14 s on 4 vCPUs (Intel Xeon)."]}}